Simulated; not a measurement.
{"formula": "AgGaTeSe", "space_group": "I2_12_12_1", "property": "orbital make-up of the electronic states", "method": {"name": "r²SCAN+rVV10, with Löwdin's projections of the states", "program": "our DFT code", "known_error": "In our tests on 61 crystals, our DFT code and VASP agreed within 0.05 eV on a centre and 1 point on a share nine times in ten, but another choice of orbitals often changes a share by 10 to 60% of itself, and typically moves a centre by 0.1 eV, or by 0.3 for an early metal's d and 0.7 for a metal's p."}, "notes": ["Our DFT code projects the states on free atoms' orbitals, made orthogonal by Löwdin's method, and our own script averages over energy, so counts and shares are approximate.", "A shell's centre is the mean energy of the middle 80% of its filled states, over all its element's atoms, and its marks are the means around their 10% and 90% points. Its count includes its share of the bonds, so a formally empty shell has one too.", "Energies are from the valence-band top, and states are counted down to −12 eV, or −17 for Ga 4s, Ga 4p, Te 5s, Te 5p and Se 4p. A shell may have gaps between its marks, so its centre is a mean and needn't be a level. Weight in a distant band can pull a mark far out, and the centre too.", "The shares of the highest filled and the lowest empty state are means over any states that are degenerate with them. Those within 0.3 eV can differ, since a flatter band nearby can outweigh that state.", "These states are calculated without spin–orbit coupling, which would split Se 4p and Te 5p.", "The remaining notes are on the crystal's structure and ground state.", "r²SCAN+rVV10 puts Cu's and Ag's filled d levels too high, so such a compound's gap is typically 0.6 to 1.1 eV too narrow, and can close.", "With spin–orbit coupling a gap in r²SCAN+rVV10 is usually too narrow, so it needn't be nearer the real one than the gap without."], "caution": "Some of these results are doubtful; see the notes after them.", "structure": {"cell": {"a": 6.056, "b": 6.284, "c": 11.436}, "sites": [["Ag", "4c", 0, 0.25, 0.1086], ["Ga", "4c", 0, 0.25, 0.6192], ["Te", "4a", 0.7381, 0, 0.25], ["Se", "4b", 0.25, 0.9623, 0]], "relaxed_in": "r²SCAN+rVV10", "starting_structure": "a calculated one from the Materials Project"}, "values": {"filled_shells": {"Ag 4d": {"electrons_per_atom": 9.9, "centre_eV": -3.6, "lower_mark_eV": -4.4, "upper_mark_eV": -1.8}, "Ga 4s": {"electrons_per_atom": 1.1, "centre_eV": -7.33, "lower_mark_eV": -12.9, "upper_mark_eV": -4.0}, "Ga 4p": {"electrons_per_atom": 1.8, "centre_eV": null, "lower_mark_eV": null, "upper_mark_eV": -1.7}, "Te 5s": {"electrons_per_atom": 1.7, "centre_eV": -11.23, "lower_mark_eV": -11.8, "upper_mark_eV": -6.9}, "Te 5p": {"electrons_per_atom": 4.4, "centre_eV": -2.61, "lower_mark_eV": -5.4, "upper_mark_eV": -0.5}, "Se 4p": {"electrons_per_atom": 4.6, "centre_eV": -3.09, "lower_mark_eV": -5.9, "upper_mark_eV": -0.8}}, "shares_within_0.3_eV_of_the_valence_band_top_percent": {"Te 5p": 41, "Se 4p": 36, "Ag 4d": 18, "Ga 4p": 2, "the rest": 3}, "shares_within_0.3_eV_of_the_conduction_band_bottom_percent": {"Ga 4s": 24, "Se 4p": 10, "Te 5p": 8, "Te 5s": 8, "Ga 4p": 4, "Ag 4d": 1, "the rest": 43}, "shares_of_the_highest_filled_state_percent": {"Se 4p": 45, "Te 5p": 34, "Ag 4d": 18, "the rest": 2}, "shares_of_the_lowest_empty_state_percent": {"Ga 4s": 27, "Te 5s": 11, "Se 4p": 5, "Ga 4p": 4, "Te 5p": 4, "the rest": 49}}, "ground_state": {"method": "r²SCAN+rVV10", "program": "our DFT code", "energy_above_hull_meV_per_atom": 15, "magnetic_order": "none"}, "notes_on_the_results": {"notes": ["Part of Ga 4p lies far down, among the s bands, which pull its lower mark down to −12.7 eV, and can pull its centre too, which comes out at −5.29 eV, so neither is given as a value.", "At the conduction-band bottom the band is so light that few k-points lie near it, so the shares within 0.3 eV of it may be off by 10 points.", "The rest of the states lies in shells that aren't named, such as most elements' outer s, or in no orbital, as between the atoms. At the conduction-band bottom it is so large that the named shells are a poor description. Most metals' empty p shells aren't projected on, so their neighbours' counts and shares take in part of that weight."]}, "run_times": {"this_property": ["Our DFT code, r²SCAN+rVV10 single point with density of states (8 atoms, 6×6×6 k-mesh, 11×11×11 k-mesh for the density of states): 37 s on 16 vCPUs (AMD EPYC)."]}}